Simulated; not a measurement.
{"material": "Si₀.₈₁₂₅Ge₀.₀₉₃₇₅Sn₀.₀₉₃₇₅/Ge on Ge(001)", "family": "junctions of silicon, germanium and tin", "design": {"substrate": "Ge", "face": "001", "first": "Si0.8125Ge0.09375Sn0.09375", "second": "Ge"}, "junction": "Si₀.₈₁₂₅Ge₀.₀₉₃₇₅Sn₀.₀₉₃₇₅/Ge on Ge(001)", "substrate": "Ge", "face": "001", "method": "VASP. Each layer is strained to the substrate's lattice and relaxed in r²SCAN+rVV10. Its band edges are HSE06's, plus the shift that spin–orbit coupling gives the valence edge in r²SCAN. A superlattice of the two, relaxed in r²SCAN, lines them up. An alloy's conduction edge is the centre of its lowest unfolded valley. Its valence edge comes from the centre of its cell's three top levels, split again by the standard three-band formula, with its parents' calculated splitting under this strain and the cell's own strength of spin–orbit coupling.", "check_against_measurements": {"summary": "Against 19 measured junctions on (001), the barrier for holes missed by 0.10 eV on average, which passed narrowly. Most were measured by only one laboratory each, 17 have pure silicon as one side, and only three differ in tin, by up to 10%. The four barriers for electrons all join silicon to alloys with at most 35% germanium, so those in germanium-rich or tin alloys are unchecked, as are junctions of germanium with its tin alloys, the (110) face and the gaps.", "properties": {"barrier for holes": {"bar": "met", "least_change_taken_as_resolved": "0.2 eV"}, "barrier for electrons": {"bar": "missed, with only four measured junctions against the six needed, though those were 0.05 eV off on average", "least_change_taken_as_resolved": "0.2 eV"}}}, "limits": "The atoms are at rest and the interfaces abrupt. Each layer is taken as coherent and uniform, whether or not it could be grown so. This method's gaps are mostly too small, by up to about 0.3 eV in cubic III–V compounds, 0.5 in cubic II–VI ones and 0.9 in ZnO, so it can close a narrow gap that is really open. Against the centre of the top levels in cells of 256 atoms, in r²SCAN without spin–orbit coupling, an alloy's valence edge was mostly within 0.04 eV, but up to 0.12 too low in alloys of very unlike anions, whose highest, partly localised level lay up to 0.18 above it. The small cell also mixes the valleys, so the conduction edge can lie 0.3 eV above the cell's lowest level, and is then uncertain by about 0.1.", "definition": "A barrier is the step in energy that a carrier meets in passing from the first layer into the second, as the mean of the superlattice's two interfaces. For electrons it is the second layer's conduction edge less the first's, and for holes the first layer's valence edge less the second's.", "barriers_eV": {"HSE06": {"electrons": 0.495, "holes": -0.301}, "HSE06 with spin–orbit coupling": {"electrons": 0.495, "holes": -0.377}}, "alignment_as_calculated": "of type II, with electrons in the first layer and holes in the second, whose edges lie 0.22 eV apart", "first_layer": {"material": "Si0.8125Ge0.09375Sn0.09375", "cell": "one special quasirandom structure of 32 atoms", "unstrained_a_by_Vegards_law_A": 5.555, "mean_strain_in_plane_percent": 1.71, "strain_along_growth_axis_percent": -1.36, "mean_tensile_stress_in_plane_GPa": 2.9, "mean_bond_lengths_A": {"Ge–Ge": 2.459, "Si–Ge": 2.433, "Si–Si": 2.387, "Si–Sn": 2.542, "Sn–Sn": 2.709}, "band_gap_eV": {"HSE06": 0.619, "HSE06 with spin–orbit coupling": 0.598}, "HSE06_valleys_above_conduction_edge_eV": {"Δ": [0.33, 0.34, 0.0], "X": [0.4, 0.39, 0.11], "L": [0.77, 0.8, 0.78, 0.79], "Γ": [1.86]}, "splitting_of_top_two_valence_bands_from_its_parents_under_this_strain_eV": 0.182, "small_cells_own_highest_level_above_the_valence_edge_eV": -0.077, "structure_before_relaxing": {"cell_A": [[7.99, 0.0, 0.0], [0.0, 7.99, 0.0], [0.0, 0.0, 10.934]], "symbols": ["Si", "Si", "Si", "Si", "Si", "Si", "Si", "Si", "Si", "Si", "Ge", "Si", "Sn", "Si", "Si", "Si", "Si", "Si", "Si", "Si", "Si", "Sn", "Si", "Si", "Si", "Ge", "Si", "Ge", "Si", "Sn", "Si", "Si"], "positions_A": [[0.0, 0.0, 0.683], [1.998, 0.0, 2.05], [1.998, 1.998, 3.417], [0.0, 1.998, 4.784], [0.0, 0.0, 6.151], [1.998, 0.0, 7.517], [1.998, 1.998, 8.884], [0.0, 1.998, 10.251], [0.0, 3.995, 0.683], [1.998, 3.995, 2.05], [1.998, 5.993, 3.417], [0.0, 5.993, 4.784], [0.0, 3.995, 6.151], [1.998, 3.995, 7.517], [1.998, 5.993, 8.884], [0.0, 5.993, 10.251], [3.995, 0.0, 0.683], [5.993, 0.0, 2.05], [5.993, 1.998, 3.417], [3.995, 1.998, 4.784], [3.995, 0.0, 6.151], [5.993, 0.0, 7.517], [5.993, 1.998, 8.884], [3.995, 1.998, 10.251], [3.995, 3.995, 0.683], [5.993, 3.995, 2.05], [5.993, 5.993, 3.417], [3.995, 5.993, 4.784], [3.995, 3.995, 6.151], [5.993, 3.995, 7.517], [5.993, 5.993, 8.884], [3.995, 5.993, 10.251]]}, "structure_after_relaxing": {"cell_A": [[7.99, 0.0, 0.0], [0.0, 7.99, 0.0], [0.0, 0.0, 10.959]], "symbols": ["Si", "Si", "Si", "Si", "Si", "Si", "Si", "Si", "Si", "Si", "Ge", "Si", "Sn", "Si", "Si", "Si", "Si", "Si", "Si", "Si", "Si", "Sn", "Si", "Si", "Si", "Ge", "Si", "Ge", "Si", "Sn", "Si", "Si"], "positions_A": [[0.021, 0.008, 0.703], [2.013, 0.03, 2.001], [2.008, 1.978, 3.341], [0.033, 1.88, 4.646], [0.121, 0.005, 6.069], [1.999, 0.004, 7.529], [2.019, 1.978, 8.928], [0.042, 1.994, 10.325], [0.046, 3.988, 0.683], [1.995, 3.966, 2.026], [1.983, 6.012, 3.316], [0.008, 6.113, 4.667], [0.1, 3.992, 6.072], [2.102, 3.991, 7.63], [2.024, 6.012, 8.923], [0.046, 5.996, 10.33], [3.976, 0.003, 0.708], [5.974, 0.005, 2.023], [5.972, 1.951, 3.413], [3.946, 1.989, 4.744], [3.879, 0.029, 6.1], [6.0, 0.007, 7.539], [5.988, 1.973, 9.143], [3.964, 1.974, 10.349], [3.955, 3.991, 0.691], [5.999, 3.992, 2.051], [5.994, 6.041, 3.394], [3.97, 5.998, 4.765], [3.878, 3.964, 6.099], [5.884, 3.988, 7.644], [5.984, 6.017, 9.137], [3.961, 6.015, 10.354]]}}, "second_layer": {"material": "Ge", "cell": "four atoms", "unstrained_a_by_Vegards_law_A": 5.65, "mean_strain_in_plane_percent": 0.0, "strain_along_growth_axis_percent": 0.0, "mean_tensile_stress_in_plane_GPa": -0.0, "mean_bond_lengths_A": {"Ge–Ge": 2.447}, "band_gap_eV": {"HSE06": 0.812, "HSE06 with spin–orbit coupling": 0.716}, "HSE06_valleys_above_conduction_edge_eV": {"L": [-0.0, -0.0, 0.0, 0.0], "Γ": [0.09], "Δ": [0.24, 0.24, 0.24], "X": [0.44, 0.44, 0.44]}, "r2SCAN_splitting_of_top_two_valence_bands_eV": 0.0, "structure_before_relaxing": {"cell_A": [[3.995, 0.0, 0.0], [0.0, 3.995, 0.0], [0.0, 0.0, 5.65]], "symbols": ["Ge", "Ge", "Ge", "Ge"], "positions_A": [[0.0, 0.0, 0.706], [1.998, 0.0, 2.119], [1.998, 1.998, 3.531], [0.0, 1.998, 4.944]]}, "structure_after_relaxing": {"cell_A": [[3.995, 0.0, 0.0], [0.0, 3.995, 0.0], [0.0, 0.0, 5.65]], "symbols": ["Ge", "Ge", "Ge", "Ge"], "positions_A": [[0.0, 0.0, 0.706], [1.998, 0.0, 2.119], [1.998, 1.998, 3.531], [0.0, 1.998, 4.944]]}}, "superlattice_before_relaxing": {"cell_A": [[7.99, 0.0, 0.0], [0.0, 7.99, 0.0], [0.0, 0.0, 33.388]], "symbols": ["Si", "Si", "Si", "Si", "Si", "Si", "Si", "Si", "Si", "Si", "Ge", "Si", "Sn", "Si", "Si", "Si", "Si", "Si", "Si", "Si", "Si", "Sn", "Si", "Si", "Si", "Ge", "Si", "Ge", "Si", "Sn", "Si", "Si", "Si", "Si", "Si", "Si", "Si", "Si", "Ge", "Si", "Si", "Si", "Si", "Si", "Si", "Ge", "Si", "Ge", "Ge", "Ge", "Ge", "Ge", "Ge", "Ge", "Ge", "Ge", "Ge", "Ge", "Ge", "Ge", "Ge", "Ge", "Ge", "Ge", "Ge", "Ge", "Ge", "Ge", "Ge", "Ge", "Ge", "Ge", "Ge", "Ge", "Ge", "Ge", "Ge", "Ge", "Ge", "Ge", "Ge", "Ge", "Ge", "Ge", "Ge", "Ge", "Ge", "Ge", "Ge", "Ge", "Ge", "Ge", "Ge", "Ge", "Ge", "Ge"], "positions_A": [[0.021, 0.008, 0.703], [2.013, 0.03, 2.001], [2.008, 1.978, 3.341], [0.033, 1.88, 4.646], [0.121, 0.005, 6.069], [1.999, 0.004, 7.529], [2.019, 1.978, 8.928], [0.042, 1.994, 10.325], [0.046, 3.988, 0.683], [1.995, 3.966, 2.026], [1.983, 6.012, 3.316], [0.008, 6.113, 4.667], [0.1, 3.992, 6.072], [2.102, 3.991, 7.63], [2.024, 6.012, 8.923], [0.046, 5.996, 10.33], [3.976, 0.003, 0.708], [5.974, 0.005, 2.023], [5.972, 1.951, 3.413], [3.946, 1.989, 4.744], [3.879, 0.029, 6.1], [6.0, 0.007, 7.539], [5.988, 1.973, 9.143], [3.964, 1.974, 10.349], [3.955, 3.991, 0.691], [5.999, 3.992, 2.051], [5.994, 6.041, 3.394], [3.97, 5.998, 4.765], [3.878, 3.964, 6.099], [5.884, 3.988, 7.644], [5.984, 6.017, 9.137], [3.961, 6.015, 10.354], [0.021, 0.008, 11.662], [2.013, 0.03, 12.96], [2.008, 1.978, 14.3], [0.033, 1.88, 15.605], [0.046, 3.988, 11.642], [1.995, 3.966, 12.985], [1.983, 6.012, 14.275], [0.008, 6.113, 15.625], [3.976, 0.003, 11.667], [5.974, 0.005, 12.982], [5.972, 1.951, 14.372], [3.946, 1.989, 15.703], [3.955, 3.991, 11.65], [5.999, 3.992, 13.01], [5.994, 6.041, 14.353], [3.97, 5.998, 15.724], [7.99, 7.99, 17.145], [1.998, 7.99, 18.557], [1.998, 1.998, 19.97], [7.99, 1.998, 21.382], [7.99, 7.99, 22.795], [1.998, 7.99, 24.207], [1.998, 1.998, 25.62], [7.99, 1.998, 27.032], [7.99, 7.99, 28.445], [1.998, 7.99, 29.857], [1.998, 1.998, 31.27], [7.99, 1.998, 32.682], [7.99, 3.995, 17.145], [1.998, 3.995, 18.557], [1.998, 5.993, 19.97], [7.99, 5.993, 21.382], [7.99, 3.995, 22.795], [1.998, 3.995, 24.207], [1.998, 5.993, 25.62], [7.99, 5.993, 27.032], [7.99, 3.995, 28.445], [1.998, 3.995, 29.857], [1.998, 5.993, 31.27], [7.99, 5.993, 32.682], [3.995, 7.99, 17.145], [5.993, 7.99, 18.557], [5.993, 1.998, 19.97], [3.995, 1.998, 21.382], [3.995, 7.99, 22.795], [5.993, 7.99, 24.207], [5.993, 1.998, 25.62], [3.995, 1.998, 27.032], [3.995, 7.99, 28.445], [5.993, 7.99, 29.857], [5.993, 1.998, 31.27], [3.995, 1.998, 32.682], [3.995, 3.995, 17.145], [5.993, 3.995, 18.557], [5.993, 5.993, 19.97], [3.995, 5.993, 21.382], [3.995, 3.995, 22.795], [5.993, 3.995, 24.207], [5.993, 5.993, 25.62], [3.995, 5.993, 27.032], [3.995, 3.995, 28.445], [5.993, 3.995, 29.857], [5.993, 5.993, 31.27], [3.995, 5.993, 32.682]]}, "superlattice_after_relaxing": {"cell_A": [[7.99, 0.0, 0.0], [0.0, 7.99, 0.0], [0.0, 0.0, 33.388]], "symbols": ["Si", "Si", "Si", "Si", "Si", "Si", "Si", "Si", "Si", "Si", "Ge", "Si", "Sn", "Si", "Si", "Si", "Si", "Si", "Si", "Si", "Si", "Sn", "Si", "Si", "Si", "Ge", "Si", "Ge", "Si", "Sn", "Si", "Si", "Si", "Si", "Si", "Si", "Si", "Si", "Ge", "Si", "Si", "Si", "Si", "Si", "Si", "Ge", "Si", "Ge", "Ge", "Ge", "Ge", "Ge", "Ge", "Ge", "Ge", "Ge", "Ge", "Ge", "Ge", "Ge", "Ge", "Ge", "Ge", "Ge", "Ge", "Ge", "Ge", "Ge", "Ge", "Ge", "Ge", "Ge", "Ge", "Ge", "Ge", "Ge", "Ge", "Ge", "Ge", "Ge", "Ge", "Ge", "Ge", "Ge", "Ge", "Ge", "Ge", "Ge", "Ge", "Ge", "Ge", "Ge", "Ge", "Ge", "Ge", "Ge"], "positions_A": [[-0.02, 0.012, 0.713], [2.018, 0.033, 1.956], [2.01, 1.974, 3.324], [0.04, 1.876, 4.648], [0.125, 0.005, 6.077], [2.001, 0.004, 7.539], [2.023, 1.973, 8.94], [0.052, 1.991, 10.337], [0.006, 3.984, 0.699], [1.991, 3.963, 2.001], [1.984, 6.016, 3.294], [0.015, 6.116, 4.668], [0.103, 3.992, 6.08], [2.105, 3.991, 7.645], [2.028, 6.016, 8.935], [0.056, 5.998, 10.341], [4.007, 0.006, 0.67], [5.961, 0.006, 2.043], [5.966, 1.947, 3.436], [3.936, 1.988, 4.752], [3.874, 0.029, 6.109], [6.0, 0.007, 7.55], [5.986, 1.968, 9.166], [3.958, 1.964, 10.379], [3.984, 3.99, 0.704], [5.994, 3.991, 2.09], [5.989, 6.045, 3.415], [3.961, 6.0, 4.772], [3.875, 3.964, 6.109], [5.883, 3.987, 7.661], [5.982, 6.021, 9.159], [3.955, 6.025, 10.383], [0.038, 0.007, 11.676], [1.989, 0.028, 13.04], [1.995, 2.0, 14.374], [-0.002, 1.995, 15.686], [0.062, 3.987, 11.648], [1.997, 3.966, 13.019], [1.968, 5.989, 14.356], [-0.029, 5.996, 15.71], [3.968, 0.003, 11.731], [6.009, 0.004, 13.001], [6.001, 1.974, 14.357], [4.002, 1.994, 15.681], [3.946, 3.991, 11.662], [6.005, 3.991, 12.983], [6.026, 6.016, 14.338], [4.029, 5.996, 15.705], [7.986, 7.996, 17.067], [1.993, 7.996, 18.498], [1.99, 2.0, 19.923], [7.993, 1.999, 21.356], [7.991, 7.987, 22.768], [1.997, 7.989, 24.188], [1.997, 1.997, 25.609], [7.989, 1.997, 27.031], [7.989, 7.989, 28.455], [1.994, 7.989, 29.879], [1.992, 1.997, 31.3], [7.973, 1.996, 32.716], [7.979, 3.99, 17.063], [1.993, 3.99, 18.487], [1.997, 5.99, 19.911], [7.99, 5.992, 21.339], [7.99, 3.999, 22.769], [1.998, 3.997, 24.189], [1.997, 5.994, 25.61], [7.99, 5.994, 27.03], [7.991, 3.997, 28.449], [1.991, 3.997, 29.88], [1.99, 5.994, 31.305], [7.981, 5.995, 32.739], [4.002, 8.023, 17.09], [5.999, 8.002, 18.508], [5.998, 1.998, 19.939], [3.991, 1.998, 21.344], [3.992, 7.989, 22.764], [5.99, 7.989, 24.187], [5.99, 1.998, 25.61], [3.992, 1.998, 27.035], [3.992, 7.989, 28.456], [5.991, 7.987, 29.875], [5.991, 2.004, 31.278], [4.005, 2.006, 32.708], [4.009, 3.962, 17.083], [5.999, 3.983, 18.51], [5.992, 5.993, 19.916], [3.994, 5.993, 21.338], [3.993, 3.997, 22.764], [5.99, 3.996, 24.188], [5.989, 5.993, 25.611], [3.992, 5.993, 27.033], [3.99, 3.997, 28.456], [5.994, 3.999, 29.865], [5.994, 5.987, 31.296], [3.998, 5.985, 32.72]]}, "run_times": ["r²SCAN+rVV10 relaxation of a strained layer in VASP, 2 runs (4 to 32 atoms): 76 to 1,378 s each on 16 vCPUs (AMD EPYC, Intel Xeon).", "r²SCAN and HSE06 levels of a strained layer in VASP, 2 runs (4 to 32 atoms): 237 to 864 s each on 16 vCPUs (AMD EPYC, Intel Xeon).", "r²SCAN levels of a strained layer, without and with spin–orbit coupling, in VASP, 2 runs (4 to 32 atoms): 44 to 486 s each on 16 vCPUs (AMD EPYC).", "r²SCAN relaxation of the superlattice in VASP, 2 runs (96 atoms): 6,941 to 7,353 s each on 60 vCPUs (AMD EPYC)."]}